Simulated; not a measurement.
{"formula": "Ca4Al6O12Te", "space_group": "I-43m", "property": "electric field gradients and quadrupole couplings", "method": {"name": "r²SCAN", "program": "dft", "known_error": "In our tests on 74 crystals, 83 quadrupole couplings of various elements lay typically 10% from the measured ones, and within 25% four times in five, though small ones can be far off."}, "notes": ["The gradients are for atoms at rest. Vzz is the tensor's principal value of largest size. A coupling is the size of eQVzz/h, for the isotope's tabulated quadrupole moment Q (Stone, IAEA, INDC(NDS)-0833, 2021).", "Spin–orbit coupling is left out, which can move the gradients at and beside Te. In our tests it moved some heavy elements' by next to nothing, and Bi's in Bi₂Se₃ by over half.", "The remaining notes are on the crystal's structure and ground state.", "The gap in r²SCAN is typically 20 to 30% too narrow, by our tests.", "With spin–orbit coupling a gap in r²SCAN is usually too narrow, so it needn't be nearer the real one than the gap without."], "structure": {"cell": {"a": 9.16}, "sites": [["Ca", "8c", 0.1968, 0.1968, 0.1968], ["Al", "12d", 0.25, 0.5, 0], ["O", "24g", 0.1504, 0.1504, 0.4372], ["Te", "2a", 0, 0, 0]], "relaxed_in": "r²SCAN", "starting_structure": "a calculated one from the Materials Project"}, "values": {"sites": {"Ca": {"Vzz_1e21_V_per_m2": 2.08, "asymmetry": 0.0, "isotope": "43Ca", "quadrupole_coupling_size_MHz": 2.05, "highest_NQR_line_MHz": 0.44}, "Al": {"Vzz_1e21_V_per_m2": 1.06, "asymmetry": 0.0, "Vzz_axis": "along ⟨100⟩", "isotope": "27Al", "quadrupole_coupling_size_MHz": 3.77, "highest_NQR_line_MHz": 1.13}, "O": {"Vzz_1e21_V_per_m2": 2.35, "asymmetry": 0.49, "isotope": "17O", "quadrupole_coupling_size_MHz": 1.45, "highest_NQR_line_MHz": 0.418}, "Te": {"Vzz_1e21_V_per_m2": 0.0}}}, "ground_state": {"method": "r²SCAN", "program": "dft", "energy_above_hull_meV_per_atom": 0, "magnetic_order": "none"}, "notes_on_the_results": {"notes": ["By Löwdin's projections, Al's p orbital along the axis of Vzz holds 0.38 electrons, and the two across it 0.42 each on average. These counts move charge from anions to cations, so they compare only between sites with like neighbours, and to about 0.03 electron. So small an imbalance says little about the gradient."]}, "run_times": {"this_property": ["r²SCAN single point with electric field gradients (23 atoms, 5×5×5 k-mesh): 16 s on 4 vCPUs (AMD EPYC).", "r²SCAN single point (23 atoms, 5×5×5 k-mesh): 12 s on 4 vCPUs (AMD EPYC).", "Together these used 1.9 vCPU-minutes."]}}